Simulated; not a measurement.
{"formula": "LaBiO3", "space_group": "C2/c", "property": "electric field gradients and quadrupole couplings", "method": {"name": "r²SCAN", "program": "dft", "known_error": "In our tests on 74 crystals, 83 quadrupole couplings of various elements lay typically 10% from the measured ones, and within 25% four times in five, though small ones can be far off."}, "notes": ["The gradients are for atoms at rest. Vzz is the tensor's principal value of largest size. A coupling is the size of eQVzz/h, for the isotope's tabulated quadrupole moment Q (Stone, IAEA, INDC(NDS)-0833, 2021, and for Bi arXiv:2503.19488). A site's number counts its element's sites in the structure's order. The gradients are calculated with harder PAW data than usual, which can change the gradients at elements other than Bi by about a tenth.", "Spin–orbit coupling is left out, which can move the gradients at and beside Bi. In our tests it moved some heavy elements' by next to nothing, and Bi's in Bi₂Se₃ by over half.", "The remaining notes are on the crystal's structure and ground state.", "With spin–orbit coupling a gap in r²SCAN is usually too narrow, so it needn't be nearer the real one than the gap without."], "caution": "The crystal's structure or ground state is in some doubt; see the notes after the results.", "structure": {"cell": {"a": 10.964, "b": 6.591, "c": 11.242, "beta": 108.61}, "sites": [["La", "4c", 0.25, 0.25, 0], ["La", "4e", 0, 0.2439, 0.25], ["Bi", "8f", 0.1347, 0.3526, 0.6375], ["O", "8f", 0.074, 0.3449, 0.0788], ["O", "8f", 0.1491, 0.4564, 0.8185], ["O", "8f", 0.1819, 0.0482, 0.3651]], "relaxed_in": "r²SCAN", "starting_structure": "a calculated one from the Alexandria database"}, "values": {"sites": {"La1": {"Vzz_1e21_V_per_m2": 22.0, "asymmetry": 0.49, "isotope": "139La", "quadrupole_coupling_size_MHz": 110, "highest_NQR_line_MHz": 22.9}, "La2": {"Vzz_1e21_V_per_m2": -13.3, "asymmetry": 0.57, "isotope": "139La", "quadrupole_coupling_size_MHz": 66.3, "highest_NQR_line_MHz": 13.7}, "Bi": {"Vzz_1e21_V_per_m2": -54.5, "asymmetry": 0.48, "Vzz_axis": "at 56° to its shortest bond (to O)", "isotope": "209Bi", "quadrupole_coupling_size_MHz": 556, "highest_NQR_line_MHz": 91.0}, "O1": {"Vzz_1e21_V_per_m2": 7.26, "asymmetry": 0.03, "isotope": "17O", "quadrupole_coupling_size_MHz": 4.49, "highest_NQR_line_MHz": 1.35}, "O2": {"Vzz_1e21_V_per_m2": 6.32, "asymmetry": 0.33, "isotope": "17O", "quadrupole_coupling_size_MHz": 3.91, "highest_NQR_line_MHz": 1.15}, "O3": {"Vzz_1e21_V_per_m2": 7.06, "asymmetry": 0.35, "isotope": "17O", "quadrupole_coupling_size_MHz": 4.37, "highest_NQR_line_MHz": 1.28}}}, "ground_state": {"method": "r²SCAN", "program": "dft", "energy_above_hull_meV_per_atom": 89, "magnetic_order": "none"}, "notes_on_the_results": {"notes": ["By Löwdin's projections, Bi's p orbital along the axis of Vzz holds 0.74 electrons, and the two across it 0.53 each on average. These counts move charge from anions to cations, so they compare only between sites with like neighbours, and to about 0.03 electron. In our tests such counts followed large changes of a gradient, but not always those of about 10%.", "The remaining notes are on the crystal's structure and ground state.", "The crystal's relaxation began in space group Cc with 20 atoms in the primitive cell, and ended within 0.03 Å of the higher symmetry of space group C2/c.", "Another structure of this formula, one built by analogy with a form of LaAsO₃, in space group P2_1/m, lies 10 meV per atom below the crystal.", "Without spin–orbit coupling, a wide gap in r²SCAN of an oxide of Bi is typically within about 10% of the measured edge of absorption."]}, "run_times": {"this_property": ["r²SCAN single point with electric field gradients (20 atoms, 96 k-points, 800 eV cutoff): 58 s on 16 vCPUs (AMD EPYC).", "r²SCAN single point (20 atoms, 96 k-points): 23 s on 16 vCPUs (AMD EPYC).", "Together these used 22 vCPU-minutes."]}}